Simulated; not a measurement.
{"formula": "MgHfZr", "space_group": "I4mm", "property": "orbital make-up of the electronic states", "method": {"name": "r²SCAN, with Löwdin's projections of the states", "program": "our DFT code", "known_error": "In our tests on 61 crystals, our DFT code and VASP agreed within 0.05 eV on a centre and 1 point on a share nine times in ten, but another choice of orbitals often changes a share by 10 to 60% of itself, and typically moves a centre by 0.1 eV, or by 0.3 for an early metal's d and 0.7 for a metal's p."}, "notes": ["Our DFT code projects the states on free atoms' orbitals, made orthogonal by Löwdin's method, and our own script averages over energy, so counts and shares are approximate.", "A shell's centre is the mean energy of the middle 80% of its filled states, over all its element's atoms, and its marks are the means around their 10% and 90% points. Its count includes its share of the bonds, so a formally empty shell has one too.", "Energies are from the Fermi level, and states are counted down to −17 eV. A shell may have gaps between its marks, so its centre is a mean and needn't be a level. Weight in a distant band can pull a mark far out, and the centre too.", "Densities of states are of both spins, and are converged to about 5%, except beside narrow peaks and in dips. Those at the Fermi level are averaged over about 0.1 eV, so beside a steep edge they take in its tail.", "The rest of the states lies in shells that aren't named, such as most elements' outer s, or in no orbital, as between the atoms. Most metals' empty p shells aren't projected on, so their neighbours' counts and shares take in part of that weight.", "These states are calculated without spin–orbit coupling, which would split Hf 5d."], "values": {"filled_shells": {"Hf 5d": {"electrons_per_atom": 3.2, "centre_eV": -1.56, "lower_mark_eV": -3.0, "upper_mark_eV": -0.5}, "Zr 4d": {"electrons_per_atom": 3.2, "centre_eV": -1.53, "lower_mark_eV": -2.9, "upper_mark_eV": -0.5}}, "states_at_the_fermi_level_per_eV_per_atom": 0.55, "mean_states_per_eV_per_atom_in_ranges_from_the_fermi_level": {"−1.5 to 0 eV": 0.91, "−0.3 to 0 eV": 0.46, "0 to 0.3 eV": 0.66, "0 to 1.5 eV": 0.87}, "shares_at_the_fermi_level_percent": {"Zr 4d": 37, "Hf 5d": 36, "the rest": 27}, "states_at_the_fermi_level_per_eV_per_atom_of_its_element": {"Hf 5d": 0.59, "Zr 4d": 0.62}}, "structure": {"cell": {"a": 3.074, "c": 14.616}, "sites": [["Mg", "2a", 0, 0, 0], ["Hf", "2a", 0, 0, 0.3263], ["Zr", "2a", 0, 0, 0.6776]], "relaxed_in": "r²SCAN", "starting_structure": "a calculated one from the Alexandria database"}, "ground_state": {"method": "r²SCAN", "program": "our DFT code", "energy_above_hull_meV_per_atom": 28, "magnetic_order": "none"}, "notes_on_the_results": {"notes": ["Within 1.5 eV of the Fermi level the density of states, per eV and atom and averaged over about 0.1 eV, is highest (1.24) at +1.15 eV. Within 1.5 eV of the Fermi level it is lowest (0.40) at −0.15 eV."]}, "run_times": {"this_property": ["Our DFT code, r²SCAN single point with density of states (3 atoms, 12×12×12 k-mesh, 22×22×22 k-mesh for the density of states): 62 s on 4 vCPUs (AMD EPYC)."]}}